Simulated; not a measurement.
{"formula": "C10H14B2CdCl4N2O4", "space_group": "P-1", "property": "point defect", "of": {"defect": "Cl vacancy", "site": ["Cl", "2i", 0.0953, 0.0449, 0.8088]}, "method": {"name": "r²SCAN+rVV10 supercell at one k-point, searched from several starting structures in PBEsol, corrected for its size, and set against HSE06's band edges", "program": "VASP 6.6.1, with our DFT code for the band edges and the permittivity, and pydefect 0.10.1 for the correction", "known_error": "Seven anion vacancies' levels were 0.6 eV from measured ones on average; formation energies were 0.5 eV off for Schottky and Frenkel pairs, nearly all in halides, and a like calculation of neutral oxygen vacancies was 0.8 eV off."}, "notes": ["Charges from +3 to −1 were calculated, in a supercell of 111 atoms whose images lie 9.3 Å apart. There, at one mean-value k-point, away from Γ, VASP relaxed 16 defect structures with PBEsol, and then, with r²SCAN+rVV10, the best at each charge that the defect held. A relaxation stops, often at its first step in the second functional, once it is predicted to gain under 4 meV more in the first or 8 meV in the second, and that gain is counted. One that runs out of steps may have up to 50 meV left. The size correction (after Kumagai and Oba) uses a static permittivity of 4.4 to 6.0 by axis. Of two sites it is on the one that is lowest at a charge of +1, by 0.20 eV in PBEsol. Its other charges were started only there, and on another site its levels may differ.", "Only the nearest neighbours are listed, so longer bonds may be left out.", "The remaining notes are on the crystal's structure and ground state.", "The gap in r²SCAN+rVV10 is typically 20 to 30% too narrow, by our tests."], "caution": "Some of these results are doubtful; see the notes after them.", "structure": {"cell": {"a": 3.756, "b": 7.839, "c": 14.106, "alpha": 84.73, "beta": 81.66, "gamma": 79.11}, "sites": [["N", "2i", 0.4742, 0.3855, 0.7794], ["H", "2i", 0.0525, 0.0433, 0.3113], ["H", "2i", 0.1099, 0.1098, 0.5451], ["H", "2i", 0.3062, 0.5107, 0.4519], ["H", "2i", 0.3257, 0.2248, 0.2034], ["H", "2i", 0.399, 0.2821, 0.8232], ["H", "2i", 0.4707, 0.5243, 0.897], ["H", "2i", 0.5124, 0.7512, 0.3394], ["Cd", "1a", 0, 0, 0], ["B", "2i", 0.1851, 0.1916, 0.409], ["C", "2i", 0.3037, 0.345, 0.3378], ["C", "2i", 0.3574, 0.4962, 0.3755], ["C", "2i", 0.3621, 0.3369, 0.2381], ["C", "2i", 0.4678, 0.6306, 0.3156], ["C", "2i", 0.4767, 0.4737, 0.1805], ["O", "2i", 0.0696, 0.0523, 0.3799], ["O", "2i", 0.198, 0.2047, 0.5034], ["Cl", "2i", 0.0953, 0.0449, 0.8088], ["Cl", "2i", 0.3858, 0.2373, 0.0027]], "relaxed_in": "r²SCAN+rVV10", "starting_structure": "a measured one from the Crystallography Open Database"}, "values": {"stable_charges": null, "transition_levels": null, "formation_energy_with_fermi_level_at_valence_band_top_eV": null, "formation_energy_with_fermi_level_in_mid_gap_eV": null}, "ground_state": {"method": "r²SCAN+rVV10", "program": "our DFT code", "energy_above_hull_meV_per_atom": 184, "magnetic_order": "none"}, "notes_on_the_results": {"notes": ["The band edges are HSE06's, by our DFT code, 3.6 eV apart. Aligned by the mean electrostatic potential, HSE06's valence-band top lies 0.53 eV below r²SCAN+rVV10's, and its conduction-band bottom 0.39 eV above r²SCAN+rVV10's, whose gap is 2.65 eV with the supercell's settings. Unless it is said below, a deep level stays put while those edges move, so its depth changes by that edge's shift.", "The defect's levels aren't settled, since at a charge of −1 the whole cell rearranged. Started from the same rearrangement, the perfect supercell gains nothing that matters in PBEsol, so the rearrangement is the defect's own, and reaches too far for this cell.", "The study goes on without counting those runs of the defect, so none of the numbers below is settled. As the Fermi level rises through the gap, the defect's charge goes from +1 to 0, then −1. (+1/0) isn't settled: at a charge of 0, the search for a trapped electron found only one that has at most a quarter of its orbital on any one atom, and whose depth this method can't give. Such a carrier can still be a small polaron that one atom shares with its neighbours. By r²SCAN or r²SCAN+rVV10, with the self-interaction taken out, most that we examined had over two thirds of their orbital on seven atoms. Whatever that state's energy, the charges +1 and −1 cross 3.35 eV above the valence-band top and 0.23 eV below the conduction-band bottom, so the donor level is at least that deep. (0/−1) isn't settled: at a charge of 0, the search for a trapped electron found only one that has at most a quarter of its orbital on any one atom, and whose depth this method can't give. The charge of −1 may not be stable at all, since the state at a charge of 0 may lie lower.", "At a charge of +1, one H atom nearby moves 1.1 Å, and then has 1 O at 0.99 Å. At a charge of −1, one H atom nearby moves 1.9 Å, into the empty site, and then has 1 H at 0.76 Å, while one other H atom moves 1.7 Å towards the site, and 4 atoms have between them formed 1 H–H bond of 0.76 Å and 1 H–O bond of 1.06 Å.", "Formation energy, not settled: −0.04 eV with the Fermi level in mid-gap (−1.83 eV at the valence-band top and 1.29 eV at the conduction-band bottom), with a chemical potential, counted from the element at 0 K, of −1.71 eV for Cl, in equilibrium with elemental C, solid CH₄ from the Materials Project, solid HBO₂ from the Materials Project, solid NH₄Cl from the Materials Project, solid NH₄CdCl₃ from the Materials Project, solid H₃BO₃ from the Materials Project and solid Cd₃B₇O₁₃Cl (structure by analogy). By these energies the crystal can't form from Cl₂, H₂, N₂ and O₂ at 1000 K and 1 bar (−1.20 eV for Cl, −0.71 eV for H, −1.03 eV for N and −1.10 eV for O), so, of the growths that its competing phases allow, the one that needs the least of those gases is taken, whether or not it is the best. Under the conditions that favour it least, it costs 0.51 eV more. Where the energy is below zero, the defect would form until it had moved the Fermi level. These energies put the crystal 184 meV per atom above its competing phases of other formulas, so it is taken as level with them, which narrows the chemical potentials' range or fixes them.", "At a charge of +1 and −1 at least one starting structure didn't settle, or rearranged the whole cell, and is left out.", "These further numbers aren't settled. A state at a charge of 0 isn't counted, since a carrier might trap itself more deeply. If it is counted, then by r²SCAN+rVV10's own states, at +1, 0 and −1, (+1/0) lies 2.09 eV inside the conduction band. At a charge of 0 the search for a trapped electron found one that is bound by 1.19 eV, but only 25% of it lies on its leading atom. The distortion that traps the electron costs 0.56 eV, so that its light would peak at 1.82 eV."]}, "run_times": {"this_property": ["Our DFT code, r²SCAN single point, 2 runs (37 atoms): 8 s (24 k-points) and 15 s (108 k-points) on 16 vCPUs (AMD EPYC).", "Our DFT code, r²SCAN single point with band energies, 3 runs (37 atoms, 24 k-points): from 8 s (bands at 15 k-points) to 13 s (bands at 94 k-points) on 16 vCPUs (AMD EPYC), summing to 30 s.", "Our DFT code, HSE06 single point with band energies (37 atoms, 24 k-points, bands at 4 k-points): 4.9 min on 16 vCPUs (AMD EPYC).", "Our DFT code, r²SCAN single point with band energies (37 atoms, 56 k-points, bands at 4 k-points): 7 s on 16 vCPUs (AMD EPYC).", "Our DFT code, r²SCAN DFPT Γ-point phonons, permittivity and Born charges with their ground state (37 atoms, 42 k-points, further k-points of its own for the field's response): 89 s on 16 vCPUs (AMD EPYC).", "pydefect, finite-size charge corrections, 26 runs: 2 to 6 s each on 4 vCPUs (AMD EPYC), summing to 85 s.", "Its runs, timed or not, include those on the perfect crystal, and any on an element, but not those behind its hull of competing phases."]}}